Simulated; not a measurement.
{"formula": "NiF2", "space_group": "Pbcn", "property": "refractive index and optical absorption", "method": {"name": "r²SCAN+U by independent particles, moved to HSE06's gap, without excitons, local fields, phonons or spin–orbit coupling", "program": "dft", "known_error": "We have no test on magnets, and in our tests on 54 other crystals with direct gaps over 1.2 eV, it missed the refractive index measured below the gap by 3% on average."}, "notes": ["In a magnet one shift for all transitions is crude, and those within an ion's own shell, which colour many such crystals, are missing.", "The onsets share the error of HSE06's gap. In our tests on 44 magnetic insulators of 3d metals, HSE06 missed the measured gap, mostly an edge of absorption, by 0.7 eV on average, and was usually too wide.", "Coordinates of k are in the reciprocal axes of the conventional cell.", "The remaining notes are on the crystal's structure and ground state.", "In our tests on five chlorides and bromides, the gap in r²SCAN with a U was up to 1.5 eV too narrow. We have tested no fluoride, whose gap may be several eV too narrow.", "r²SCAN+U can choose the wrong magnetic order, or give one to a crystal that really has none."], "caution": "The crystal's structure or ground state is in some doubt; see the notes after the results.", "structure": {"cell": {"a": 4.548, "b": 5.638, "c": 5.122}, "sites": [["Ni", "4c", 0, 0.1458, 0.25], ["F", "8d", 0.2354, 0.1165, 0.5816]], "relaxed_in": "r²SCAN+U (U = 2.4 eV on Ni)", "starting_structure": "a calculated one from the Alexandria database"}, "values": {"refractive_index_at_long_wavelengths": 1.56, "electronic_permittivity": 2.44, "refractive_index_at_589_nm": 1.57, "refractive_index_at_589_nm_by_polarisation": {"along a": 1.56, "along b": 1.57, "along c": 1.59}, "birefringence_at_long_wavelengths": 0.02, "birefringence_at_589_nm": 0.021, "abbe_number": 66, "onset_of_direct_absorption_at_1_per_μm_eV": 6.23, "onset_above_band_gap_eV": 0.16, "onset_of_direct_absorption_at_10_per_μm_eV": 6.54, "direct_absorption_at_589_nm_per_μm": 0, "efficiency_of_an_ideal_solar_cell_0.5_μm_thick_by_direct_absorption_percent": 0.0}, "measured": ["Measured on NiF2 (P42/mnm): refractive index 1.56.", "Measured on NiF2 (tetragonal, P42/mnm): refractive index 1.526 (at 589 nm, in the basal plane).", "Measured on NiF2 (P42/mnm): refractive index 1.56 (single crystal, at 589 nm, along c).", "Measured on NiF2 (P42/mnm): refractive index 1.562 (at 589 nm, along c)."], "ground_state": {"method": "r²SCAN+U", "program": "dft", "energy_above_hull_meV_per_atom": 10, "magnetic_order": "antiferromagnetic"}, "notes_on_the_results": {"notes": ["Every transition is moved up by 1.19 eV, which makes the least direct gap 6.16 eV, as in HSE06. The band gap in HSE06 is 6.07 eV, and without phonons nothing is absorbed between the two.", "The transition across r²SCAN+U's least direct gap, at the zone-boundary point k = (0.5, 0.5, 0), is forbidden or nearly so: its Kane energy 2|p|²/m is under 0.01 eV. The first transition at that point whose mean Kane energy is 1 eV or more lies 2.87 eV higher.", "Some polarisation reaches 1 per μm at 6.22 eV, and at 6.30 eV all of them do, a spread of 0.09 eV. By axis, it is first reached at 6.22 eV along a, 6.30 eV along b and 6.23 eV along c.", "Up to 13 eV, the mean ε₂, smoothed by 0.1 eV, has peaks of 1.3 at 7.6 eV, 2.2 at 9.8 eV and 1.2 at 11.7 eV.", "The remaining notes are on the crystal's structure and ground state.", "The crystal lies 10 meV per atom above another structure of this formula, a measured one (COD 2100985) in space group P4_2/mnm."]}, "run_times": {"this_property": ["HSE06 single point with band energies (12 atoms, 54 k-points, bands at 11 k-points, spin-polarised): 28 s on 16 vCPUs (AMD EPYC).", "r²SCAN+U single point with independent-particle optics (12 atoms, 300 k-points, 150-point k-mesh for the optics, 116 bands, k·p interpolation between the k-points, spin-polarised): 35 s on 16 vCPUs (AMD EPYC).", "r²SCAN+U single point with independent-particle optics (12 atoms, 300 k-points, 1 k-point for the optics, 41 empty bands, spin-polarised): 38 s on 16 vCPUs (AMD EPYC).", "Together these used 27 vCPU-minutes."]}}